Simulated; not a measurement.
{"step": "CH3CH(CH3)NC* → CH3CH(CH2)NC* + H*", "face": "Ni(111)", "about": "Part of a network of reactions for the thermal atomic layer deposition of Ni on itself. The slab was cut from the crystal at rev-vdW-DF2's lattice (a = 3.497 Å), and is 6.1 Å thick, with its lowest 50% of atoms held. It's a magnet in rev-vdW-DF2, with up to 0.7 μB on an atom, and the learned potentials that proposed its structures take no spin. In rev-vdW-DF2's tests of this slab with Cl, CO and an adatom, a finer k-mesh than the energies' moved an energy of adsorption by up to 0.01 eV (0.8%), a wider cell (where the site was the same) by 0.007 eV (0.4%), and more held layers by 0.01 eV (0.6%), where the percentages are of those energies' mean size. r²SCAN+rVV10 makes the clean slab a stronger magnet than rev-vdW-DF2 does (0.81 μB an atom against 0.65), and can stand apart on it: counted from CH₄ and H₂, it puts a C atom 0.48 eV higher, against at most 0.13 on the pure metals without spin.", "method": "Plane-wave PAW DFT in our DFT code. rev-vdW-DF2 made the structures and vibrations, from starts that learned potentials proposed, and r²SCAN+rVV10, optB88-vdW and RPBE are single points on those structures. optB88-vdW is close kin to rev-vdW-DF2, so their agreement shows little, and RPBE has no dispersion, so it binds large fragments too weakly. A star marks what is adsorbed. Each fragment is alone in its cell on a clean face, where a film that grows is crowded and rough. Energies are electronic, with no zero-point energy unless they say so. The slab is Ni64, with its lowest 32 atoms held, in a cell of 0.85 nm² by 25 Å, with a dipole correction. Its k-mesh is 2×2 shifted for structures and 3×3 shifted for energies, which are extrapolated from a Gaussian smearing of 0.2 eV. Each energy had a search for lower electronic states. rev-vdW-DF2's also tested for a magnet, and the other methods have spin only where it found one. Wavenumbers are with the slab held still, so by the reduced mass the stretch of a bond to one of its atoms is too low, by up to about half where that atom is much the lighter. Reactants and products are each at their lowest found, and apart, from runs that aren't among those timed here. Atoms count as bonded within 1.22 times the sum of their covalent radii plus 0.1 Å, and hollows of different stacking aren't told apart.", "search": "The learned potential PET-MAD began 18 scans and 40 guesses with the bonds half made, and refined the lowest, which it also tried at 24 other places. Another learned potential climbed from 32 copies of the lowest tops. DFT tried 4 of the lowest paths, and a lower one may exist. Moves between sites and conformers are taken to be faster than the step. One calculator jumped between all these structures, which is the likely cause of any warning on its trajectory's energy.", "known_errors": ["Against 15 barriers of small molecules on Ru, Rh, Ir and NiAl, derived from measurements (three are those of functionals that match molecular beams, one of them RPBE), the mean absolute error was 0.41 eV (46% of the mean size) in rev-vdW-DF2, 0.50 (55%) in r²SCAN+rVV10, 0.35 (39%) in optB88-vdW and 0.16 (18%) in RPBE. On average rev-vdW-DF2 put the 7 from the gas 0.56 eV (77%) too low, the 5 splittings on the surface 0.29 eV (31%) too low and the 3 recombinations 0.28 eV (22%) too high. In rev-vdW-DF2, 29 differences between them of over 0.2 eV (0.87 on average) were 58% off, and 86% had the right sign. So rev-vdW-DF2 missed our pass mark (0.2 eV and 25%, with differences under 50% off and 85% right in sign). RPBE met it. Trends between faces are barely tested. No measured case had a halogen, a precursor or a large ligand, or was on Mo or a silicide.", "A random 162 steps were searched again on PET-MAD alone, about three times as hard and from another seed. In rev-vdW-DF2 its top was over 0.1 eV lower (about 14% of a typical barrier) in 24, and that much higher in 11. Only 10 of the lower ones were converged saddles that lead to the products, and those were at most 0.5 eV lower.", "As a test of the program alone, VASP made r²SCAN+rVV10 single points on the same structures for 1099 steps of smaller fragments without spin. Its barriers differed from our DFT code's by a mean 0.004 eV (0.6% of their mean size), and by at most 0.03."], "outcome": "The top is a saddle that was converged on DFT's forces, with a negative curvature along its mode. DFT relaxations from its two sides gave the structures before and after it. Those could stop at 0.05 eV/Å, so either may be a shelf and no true minimum.", "top_above_the_reactants_eV": {"rev-vdW-DF2": 0.93, "r²SCAN+rVV10": 0.96, "optB88-vdW": 1.03, "RPBE": 1.35, "range": "0.42 eV, 39% of their mean size (0.10 eV without RPBE)"}, "reaction_energy_eV": {"rev-vdW-DF2": 0.37, "r²SCAN+rVV10": 0.34, "optB88-vdW": 0.44, "RPBE": 0.83, "range": "0.49 eV, 99% of their mean size (0.10 eV without RPBE)", "signs": "agree"}, "rates": {"about": "By transition-state theory, at kT/h over the highest in free energy of the top and the two sides, with no tunnelling, diffusion or count of equivalent paths. Where two fragments meet, a constant is per site, and is to be multiplied by both coverages. The adsorbate's atoms vibrate harmonically on a rigid slab, with imaginary modes and those under 50 cm⁻¹ raised to that, which understates the entropy of what is loosely bound.", "°C": [200, 300, 400], "forward": {"rev-vdW-DF2_zero_point_change_to_the_top_eV": -0.2, "rev-vdW-DF2_prefactor_over_the_top_at_300_°C_per_s": "8.0e+11", "log10_rate_constant_per_s": {"rev-vdW-DF2": [4.0, 5.4, 6.5], "r²SCAN+rVV10": [3.7, 5.2, 6.2], "optB88-vdW": [3.0, 4.6, 5.7], "RPBE": [-0.5, 1.7, 3.3], "range": [4.5, 3.7, 3.2], "range_without_RPBE": [1.0, 0.8, 0.8]}}, "backward": {"rev-vdW-DF2_zero_point_change_to_the_top_eV": -0.04, "rev-vdW-DF2_prefactor_over_the_top_at_300_°C_per_s": "1.2e+13", "log10_rate_constant_per_s": {"rev-vdW-DF2": [7.5, 8.5, 9.2], "r²SCAN+rVV10": [6.8, 8.0, 8.8], "optB88-vdW": [7.1, 8.2, 9.0], "RPBE": [7.8, 8.8, 9.5], "range": [1.0, 0.8, 0.7], "range_without_RPBE": [0.7, 0.5, 0.4]}}}, "in_rev-vdW-DF2": {"apart": {"CH3CH(CH3)NC*": "C to 3 Ni", "CH3CH(CH2)NC*": "C to 3 Ni; C to 1 Ni", "H*": "H to 3 Ni"}, "along_the_path": {"before": {"eV_against_the_top_on_the_structures_mesh": -0.93, "parting_C5–H8_Å": 1.1, "bonded": "C to 3 Ni"}, "top": {"eV_against_the_top_on_the_structures_mesh": 0.0, "parting_C5–H8_Å": 1.62, "bonded": "C to 3 Ni; C to 1 Ni; H to 2 Ni"}, "after": {"eV_against_the_top_on_the_structures_mesh": -0.47, "parting_C5–H8_Å": 2.69, "bonded": "C to 3 Ni; C to 2 Ni; H to 3 Ni"}}, "at_the_top": {"bonds_to_the_slab_Å": {"C1–Ni(s)": [1.89, 1.94, 1.96], "C5–Ni(s)": [2.08], "H8–Ni(s)": [1.55, 1.82]}, "own_bonds_Å": {"C1–N2": 1.24, "N2–C3": 1.45, "C3–C5": 1.53, "C3–C9": 1.53}, "bader_charge_e": -0.45, "bader_charges_e": {"C1": 0.4, "N2": -1.18, "C3": 0.39, "C5": -0.15, "C9": 0.02}, "work_function_eV": {"clean": 5.33, "with_it": 4.53}, "d_band_centre_of_the_bonded_atoms_when_clean_eV": -1.46, "moment_of_the_cell_μB": {"clean": 41.45, "with_it": 39.64}, "largest_move_of_a_slab_atom_Å": 0.21, "wavenumbers_cm-1": "839i 74 104 121 156 226 250 272 305 337 366 404 435 594 735 787 895 937 982 1096 1098 1143 1250 1270 1346 1367 1421 1436 1628 1678 2882 2899 2909 2992 2997 3029", "structure_Å": "C1 0.00 0.00 1.32; N2 0.31 0.14 2.51; C3 1.59 0.47 3.11; H4 1.37 0.99 4.07; C5 2.40 1.48 2.29; H6 1.84 2.44 2.20; H7 3.35 1.70 2.79; H8 3.20 0.56 1.22; C9 2.36 -0.81 3.44; H10 3.29 -0.57 3.98; H11 1.75 -1.47 4.07; H12 2.61 -1.35 2.52; Ni(s) 1.18 -0.75 -0.02; Ni(s) -0.08 1.46 0.02; Ni(s) -1.28 -0.70 0.12; Ni(s) 2.43 1.44 0.21; Ni(s) 3.67 -0.72 0.02"}}, "run_times": ["a search for a fragment's poses with the learned potential PET-MAD (76 atoms): 488 s on 16 vCPUs (AMD EPYC).", "a search for a step's saddles with the learned potential PET-MAD (76 atoms): 323 s on 16 vCPUs (AMD EPYC).", "rev-vdW-DF2 search for a saddle and its ends in our DFT code, with the learned potential PET-MAD choosing the steps, 2 runs (76 atoms): 1,244 to 4,338 s each on 16 vCPUs (Intel Xeon).", "rev-vdW-DF2 relaxation of a slab in our DFT code (64 atoms): 78 s on 16 vCPUs (AMD EPYC).", "rev-vdW-DF2 single point on a slab in our DFT code, with a search for lower electronic states, 3 runs (64 to 76 atoms): 123 to 242 s each on 16 vCPUs (AMD EPYC).", "r²SCAN+rVV10 single point on a slab in our DFT code, with a search for lower electronic states, 2 runs (64 to 76 atoms): 589 to 859 s each on 16 vCPUs (AMD EPYC).", "optB88-vdW single point on a slab in our DFT code, with a search for lower electronic states, 2 runs (64 to 76 atoms): 255 to 463 s each on 16 vCPUs (Intel Xeon).", "RPBE single point on a slab in our DFT code, with a search for lower electronic states, 2 runs (64 to 76 atoms): 160 to 187 s each on 16 vCPUs (AMD EPYC, Intel Xeon).", "searches for saddles and their ends with a learned potential, and not DFT (76 atoms): 9 s on one shared H100.", "rev-vdW-DF2 force constants of an adsorbate by finite differences in our DFT code, 2 runs (76 atoms): 1,280 to 1,300 s each on 16 vCPUs (AMD EPYC, Intel Xeon)."]}